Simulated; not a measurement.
{"formula": "BaSr2Ge4", "space_group": "Immm", "property": "optical response and colour of a metal", "method": {"name": "r²SCAN", "program": "dft", "known_error": "In our tests on 21 metals, its reflectance near 633 nm missed the measured one by 4 percentage points in the median, but by 19 to 28 in copper, TiN and AuAl₂, and in an earlier test by 38 in VN."}, "notes": ["The spectrum is that of independent particles, without local fields or spin–orbit coupling. The free electrons' damping isn't calculated, but taken as 0.1 eV. The transitions between bands are smeared by 0.1 eV, and their lifetimes, which would smooth peaks and dips, are left out.", "A reflectance is a flat surface's at normal incidence, and the colour is that of its mirror reflection in daylight. They and ε are means over polarisations. The film is free-standing and has that mean ε, and the sunlight is AM1.5G. The sphere is far smaller than the wavelength, and a value for a range is a mean over photon energy.", "The lowest plasmon is taken as the first energy at which ε₁ rises through zero with an ε₂ under 2, or under 5 if that zero is sharp. The strongest peak of energy loss can lie far higher. Over 8 eV ε₁ often grazes zero, so the plasmon can be many eV wide, and another zero could have counted. Its energy hasn't been tested against measurement."], "structure": {"cell": {"a": 4.203, "b": 4.937, "c": 19.151}, "sites": [["Ba", "2a", 0, 0, 0], ["Sr", "4j", 0.5, 0, 0.182], ["Ge", "4i", 0, 0, 0.4299], ["Ge", "4j", 0.5, 0, 0.3521]], "relaxed_in": "r²SCAN", "starting_structure": "a calculated one from the Alexandria database"}, "values": {"unscreened_plasma_energy_of_free_electrons_eV": 3.34, "least_unscreened_plasma_energy_over_polarisations_eV": 1.97, "polarisation_of_plasmon_and_onset": "along a", "lowest_plasmon_eV": 11.88, "interband_onset_eV": null, "reflectance_percent": {"450 nm": 45, "550 nm": 37, "633 nm": 34, "650 nm": 33}, "permittivity_at_633_nm": {"ε1": 8.1, "ε2": 8.6}, "interband_ε2": {"0.5 eV": 18, "0.75 eV": 21, "1 eV": 13, "1.25 eV": 9.4, "1.5 eV": 7.0, "2 eV": 8.6, "3 eV": 13, "5 eV": 6.8}, "colour_CIELAB": {"L*": 67, "a*": -1, "b*": -8, "C*": 8}, "sunlight_absorbed_by_an_opaque_piece_percent": 57, "daylight_through_a_10_nm_film_percent": 37, "width_of_hyperbolic_range_eV": 0.0, "absorption_of_a_small_sphere_in_water_um2_per_um3": {"400 to 700 nm": 11, "700 to 1350 nm": 11}, "mean_interband_ε2_from_800_to_2500_nm": 14}, "ground_state": {"method": "r²SCAN", "program": "dft", "energy_above_hull_meV_per_atom": 33, "magnetic_order": "none"}, "notes_on_the_results": {"notes": ["The free electrons' plasma energy is 3.34 eV (5.0 along a, 2.2 along b and 2.0 along c). The plasmon is given for light polarised along a, where the crystal conducts best. That polarisation's ε₁ first rises through zero at 1.46 eV, but with an ε₂ of 4.3 that is too damped to count as a plasmon. With such a loss a zero counts only if its width is under a fifth of its energy, and this one's width is 0.32 eV. The lowest zero that is sharp, or has little loss, is the plasmon at 11.88 eV. By axis, the lowest plasmons are: none under 8 eV (a zero at 1.46 eV is too damped) along a, 1.32 eV (a zero at 0.47 eV is too damped) along b and none under 8 eV (a zero at 0.33 eV is too damped) along c.", "Up to 8 eV, the mean ε₂ of the transitions between bands has local peaks of 21 at 0.7 eV and 16 at 2.7 eV. For light polarised along a, the ε₂ of the transitions between bands is already over 1 at 0.3 eV, the lowest energy that is looked at, so no onset is given. A clear window, in which it stays under 1 just above the plasmon, is looked for only where the plasmon lies under 5 eV.", "At 633 nm, by axis, ε is 8.6 + 9.2i along a, 7.4 + 4.0i along b and 8.2 + 13i along c. Depending on the polarisation, it reflects 35% along a, 25% along b and 40% along c, a contrast of 15 points.", "Between 0.5 and 5 eV, a small sphere of it in water absorbs with its most prominent peak at 1.26 eV, where its cross-section for each volume is 19 μm² per μm³ and ε is −1.6 + 3.2i for the polarisation that absorbs most. By 5 eV that cross-section has risen further, to 69. The sphere's plasmon needs ε₁ near −3.5 and a small ε₂.", "From 2.76 eV to 5.44 eV, ε₁ is negative for one polarisation and positive for another, and that is the widest of several such stretches. But to count as hyperbolic it has to be larger in size than ε₂ in both, and no such range is 0.05 eV wide. Within that stretch it comes nearest at 4.05 eV, where ε is −4.8 + 9.3i along a, 5.1 + 10i along b and −3.2 + 11i along c."]}, "run_times": {"this_property": ["r²SCAN single point with independent-particle optics (7 atoms, 320 k-points, 160-point k-mesh for the optics, 114 bands, k·p interpolation between the k-points): 92 s on 4 vCPUs (AMD EPYC)."]}}